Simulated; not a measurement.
{"formula": "BaNpCl6", "space_group": "R-3", "property": "magnetic ground state among collinear orders", "method": {"name": "r²SCAN+U (U = 1 eV on Np)", "program": "dft", "known_error": "Our tests don't give its error for the magnetic order of a compound of Np or Pu, and it can choose the wrong order, or give one to a crystal that really has none."}, "notes": ["The moments are spins alone, and a site's is that within a sphere whose radius is about 0.4 of its atom's shortest bond.", "The values with spin–orbit coupling rest on a further run, with no atom moved and the spins started along c. All the others leave it out. A small change in an actinide's spin doesn't show that the coupling matters little.", "The moments on neptunium are the spins alone, without the orbital moment, which opposes the spin and is usually as large or larger. The real moments on neptunium, and their order, may be quite different, or they may vanish.", "With spin–orbit coupling a gap in r²SCAN+U is usually too narrow, so it needn't be nearer the real one than the gap without."], "caution": "Some of these results are doubtful; see the notes after them.", "values": {"magnetic_order": "ferromagnetic", "kind_of_order_is_decided_in_this_method": false, "net_moment_μB_per_formula_unit": 3.0, "magnetisation_T": 0.13, "site_moments_μB": {"Np": 2.88}, "with_spin_orbit": {"sizes_of_spin_moments_μB": {"Np": 2.73}, "net_spin_moment_μB_per_formula_unit": 2.87}, "without_it_on_the_same_k_points": {"sizes_of_spin_moments_μB": {"Np": 2.88}, "net_spin_moment_μB_per_formula_unit": 3.0}, "list_of_orders": [{"order": "spins opposed in 2/3 of the Np–Np pairs at 6.88 Å and 2/3 at 7.65 Å", "energy_meV_per_magnetic_atom": -0.8}, {"order": "spins opposed in none of the Np–Np pairs at 6.88 Å and all at 7.65 Å", "energy_meV_per_magnetic_atom": -0.7}, {"order": "spins opposed in 2/3 of the Np–Np pairs at 6.88 Å and 1/3 at 7.65 Å", "energy_meV_per_magnetic_atom": -0.7}, {"order": "parallel spins", "energy_meV_per_magnetic_atom": 0}]}, "structure": {"cell": {"a": 6.878, "c": 19.607}, "sites": [["Ba", "3a", 0, 0, 0], ["Np", "3b", 0, 0, 0.5], ["Cl", "18f", 0.0342, 0.3262, 0.4228]], "relaxed_in": "r²SCAN+U (U = 1 eV on Np)", "starting_structure": "a calculated one from the Alexandria database"}, "ground_state": {"method": "r²SCAN+U", "program": "dft", "energy_above_hull_meV_per_atom": 2}, "notes_on_the_results": {"notes": ["By their coarse meshes of k-points, the list's energies can be several meV off.", "The lowest orders that were compared lie within 1 meV per magnetic atom of each other, so in this method the crystal would order only below about 10 K, if at all, unless other pairs of spins couple more strongly.", "The magnetic order is undecided, since the lowest states are too close to rank with confidence. One of them has opposed spins and no net moment, and the values are for another.", "This is the lowest state found from five collinear starts. The list's distances and energies, per Np, are from rougher runs with fewer k-points, on the structure relaxed from parallel spins. With the full k-points, and relaxed only where that promised a gain, the best other state lies within 0.1 meV per Np of it. The gap depends on the order: in r²SCAN+U and on the same k-points, another state, with opposed spins and no net moment, has a gap that is 0.05 eV wider. In the rougher runs, an opposed order at −0.7 meV per Np has a gap in r²SCAN+U that is 0.13 eV wider than parallel spins'. The list leaves out the state without moments, which lies at +2880.", "The electrons with a U may settle in several states, and this is the lowest that a search found in this cell."]}}